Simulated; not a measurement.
{"formula": "Ag2PbBiF8", "space_group": "P-1", "property": "plasma frequency and Fermi velocity", "method": {"name": "r²SCAN", "program": "The DFT code and BoltzTraP2 26.3.1", "known_error": "In our tests on 28 metals, its plasma frequencies missed the measured ones by 13% in the median and were mostly too high, most of all in the magnets Fe and FeSn, at 1.7 and 2.6 times the measured."}, "notes": ["BoltzTraP2 interpolated the bands from 4538 irreducible k-points. The sums over the Fermi surface are at 300 K, without spin–orbit coupling. The plasma frequency is Drude's, unscreened. All electrons are taken to have one mean free path λ, which isn't calculated. Correlations that make electrons heavier are left out.", "These are the figures of the magnetic order that is given, and can change much with that order.", "The remaining notes are on the crystal's structure and ground state.", "Without a U, r²SCAN can turn an insulating oxide or halide with moments into a metal.", "r²SCAN can give a metal moments that are too large, or that the real one lacks, and can choose the wrong order."], "values": {"plasma_frequency_eV": 0.73, "rms_fermi_velocity_1e5_m_per_s": 0.71, "resistivity_times_mean_free_path_1e-16_ohm_m2": 69.2, "lowest_plasma_frequency_eV": 0.45, "highest_plasma_frequency_eV": 0.92, "resistivity_times_mean_free_path_along_best_axis_1e-16_ohm_m2": 44.8, "resistivity_times_mean_free_path_along_worst_axis_1e-16_ohm_m2": 153, "spin_polarisation_of_current_percent": -100}, "structure": {"cell": {"a": 4.062, "b": 5.643, "c": 8.095, "alpha": 85.46, "beta": 90.11, "gamma": 86}, "sites": [["Ag", "2i", 0.4889, 0.494, 0.2466], ["Pb", "1a", 0, 0, 0], ["Bi", "1b", 0, 0, 0.5], ["F", "2i", 0.0386, 0.7556, 0.749], ["F", "2i", 0.0404, 0.7499, 0.2853], ["F", "2i", 0.4708, 0.2337, 0.4767], ["F", "2i", 0.4694, 0.2603, 0.9764]], "relaxed_in": "r²SCAN", "starting_structure": "a calculated one from the Alexandria database"}, "ground_state": {"method": "r²SCAN", "program": "dft", "energy_above_hull_meV_per_atom": 38, "magnetic_order": "ferromagnetic"}, "notes_on_the_results": {"notes": ["The plasma frequency is 0.92 eV at 11° from the normal to the ac plane, 0.73 at 8° from [10−1] and 0.45 at 31° from [101], with a root mean square of 0.73.", "The resistivity times λ is 44.8 × 10⁻¹⁶ Ω m² at 10° from the normal to the ac plane, 69.1 at 7° from [10−1] and 153 at 31° from [101], with a harmonic mean of 69.2.", "The mean plasma frequency is 0.00 eV for the majority spin and 0.73 eV for the minority spin, which add in squares. In these sums the two spins have 0.00 and 0.62 states per eV and atom. With one relaxation time, the current's spin polarisation is 100%, in favour of the minority spin.", "The remaining notes are on the crystal's structure and ground state.", "The ground state's Fermi level lies about 0.1 eV below a gap of about 2.9 eV, with 1 hole between them for every 12 atoms."]}, "run_times": {"this_property": ["r²SCAN single point with band energies, 16 runs (12 atoms, 560 k-points, spin-polarised): from 51 s (bands at 564 k-points) to 2.3 min (bands at 568 k-points) on 16 vCPUs (Intel Xeon), summing to 20 min.", "BoltzTraP2, band interpolation and Boltzmann transport, 3 runs (12 atoms, 3 bands): from 3 s (202 irreducible k-points) to 16 s (1,598 irreducible k-points) on 4 vCPUs (AMD EPYC), summing to 23 s.", "BoltzTraP2, band interpolation and Boltzmann transport (12 atoms, 3 bands, 4,538 irreducible k-points): 49 s on 32 vCPUs (AMD EPYC).", "Together these used 5.9 vCPU-hours."]}}